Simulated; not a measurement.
{"formula": "WRh3", "space_group": "Pmmn", "property": "plasma frequency and Fermi velocity", "method": {"name": "r²SCAN", "program": "The DFT code and BoltzTraP2 26.3.1", "known_error": "In our tests on 28 metals, its plasma frequencies missed the measured ones by 13% in the median and were mostly too high, most of all in the magnets Fe and FeSn, at 1.7 and 2.6 times the measured."}, "notes": ["BoltzTraP2 interpolated the bands from 777 irreducible k-points. The sums over the Fermi surface are at 300 K, without spin–orbit coupling. The plasma frequency is Drude's, unscreened. All electrons are taken to have one mean free path λ, which isn't calculated. Correlations that make electrons heavier are left out."], "structure": {"origin_choice": 2, "cell": {"a": 4.32, "b": 5.474, "c": 4.761}, "sites": [["W", "2a", 0.25, 0.25, 0.1693], ["Rh", "2b", 0.25, 0.75, 0.163], ["Rh", "4e", 0.25, 0.004, 0.67]], "relaxed_in": "r²SCAN", "starting_structure": "a calculated one from the Alexandria database"}, "values": {"plasma_frequency_eV": 3.97, "rms_fermi_velocity_1e5_m_per_s": 3.11, "resistivity_times_mean_free_path_1e-16_ohm_m2": 10.8, "lowest_plasma_frequency_eV": 3.76, "highest_plasma_frequency_eV": 4.25, "resistivity_times_mean_free_path_along_best_axis_1e-16_ohm_m2": 9.94, "resistivity_times_mean_free_path_along_worst_axis_1e-16_ohm_m2": 12.4}, "ground_state": {"method": "r²SCAN", "program": "dft", "energy_above_hull_meV_per_atom": 12, "magnetic_order": "none"}, "notes_on_the_results": {"notes": ["The plasma frequency is 4.25 eV along b, 3.89 along c and 3.76 along a, with a root mean square of 3.97. On their own k-mesh, these sums have 0.88 states per eV and atom at the Fermi level.", "The resistivity times λ is 9.94 × 10⁻¹⁶ Ω m² along b, 10.5 along a and 12.4 along c, with a harmonic mean of 10.8.", "The remaining notes are on the crystal's structure and ground state.", "The crystal lies 12 meV per atom above another structure of this formula, a measured one (COD 1523678) in space group P6_3/mmc."]}, "run_times": {"this_property": ["r²SCAN single point with band energies (8 atoms, 420 k-points, bands at 120 k-points): 28 s on 4 vCPUs (Intel Xeon).", "r²SCAN single point with band energies, 4 runs (8 atoms, 420 k-points): from 7 s (bands at 300 k-points) to 12 s (bands at 320 k-points) on 16 vCPUs, summing to 37 s.", "BoltzTraP2, band interpolation and Boltzmann transport, 3 runs (8 atoms, 7 bands): from 4 s (120 irreducible k-points) to 6 s (777 irreducible k-points) on 4 vCPUs (Intel Xeon), summing to 14 s.", "Together these used 13 vCPU-minutes."]}}